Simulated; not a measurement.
{"formula": "Ta5W5Mo2", "space_group": "C2/m", "property": "relaxed structure and formation energy", "method": {"name": "r²SCAN", "program": "dft", "known_error": "On alloys and other crystals with few anions or none in our tests, it missed measured formation enthalpies by 0.05 eV per atom and volumes by 1.5% on average. Its competing phases and elements may have used any of our builds. Put on one zero, their energies agreed within 0.13 meV per atom in nine of ten, but about one magnetic run in fifty ended in another state."}, "notes": ["A learned potential took the relaxation's first steps, and DFT finished it. No distortion of lower symmetry was looked for, except any that an order of spins or orbitals brings, so the crystal may be unstable against one.", "The values with spin–orbit coupling rest on a further run, with no atom moved. All the others leave it out.", "The hull is built from a list of measured and predicted phases of these elements, in the same method. Most of those were relaxed by a learned potential and then loosely by DFT, which in a few left the potential's cell as it was.", "In our tests the cohesive energies of 22 transition metals missed by 0.4 eV per atom on average, and a compound carries its elements' errors in proportion.", "The states at the Fermi level are averaged over about 0.1 eV.", "A label such as Ta1 counts that element's sites, in the structure's order.", "The formation energy is relative to bcc Ta, bcc W and bcc Mo.", "Our list of phases has no other structure of this formula, so none was compared."], "values": {"formation_energy_eV_per_atom": -0.118, "energy_above_hull_meV_per_atom": 28, "cohesive_energy_eV_per_atom": 7.69, "band_gap_eV": 0.0, "states_at_fermi_level_per_eV_per_atom": 0.51, "unenhanced_sommerfeld_coefficient_mJ_per_K2_per_mol_of_atoms": 1.19, "density_g_per_cm3": 16.8, "volume_Å3_per_atom": 16.6, "magnetic_order": "none", "formation_energy_with_spin_orbit_eV_per_atom": -0.118, "band_gap_with_spin_orbit_eV": 0.0, "states_at_fermi_level_with_spin_orbit_per_eV_per_atom": 0.51, "dimensions_of_bonding": 3, "is_polar": false, "nearest_neighbours_Å": {"W–Mo": 2.73, "Ta–Mo": 2.74, "Ta–W": 2.75}, "neighbours": {"Ta1": "2 Mo at 2.74 Å, 10 W (4 at 2.79, 4 at 3.20 and 2 at 3.21 Å) and 2 Ta at 2.82 Å", "Ta2": "6 W (3 at 2.75 to 2.83 and 3 at 3.24 to 3.27 Å), 2 Mo at 2.78 and 2.80 Å and 6 Ta at 2.83 to 3.19 Å", "Ta3": "7 W at 2.76 to 3.18 Å, 3 Mo (2 at 2.77 and 1 at 3.24 Å) and 4 Ta (1 at 2.82, 1 at 2.85 and 2 at 3.19 Å)", "W1": "8 Ta (4 at 2.75, 2 at 2.76 and 2 at 3.27 Å), 2 W at 2.78 Å and 4 Mo at 3.23 Å", "W2": "3 Mo (1 at 2.73 and 2 at 3.22 Å), 5 W (4 at 2.75 to 2.80 and 1 at 3.25 Å) and 6 Ta (3 at 2.79 to 2.80 and 3 at 3.18 to 3.21 Å)", "W3": "3 Mo (2 at 2.75 and 1 at 3.28 Å), 3 W (1 at 2.75, 1 at 2.78 and 1 at 2.80 Å) and 8 Ta at 2.82 to 3.24 Å", "Mo": "8 W (3 at 2.73 to 2.75 and 5 at 3.22 to 3.28 Å) and 6 Ta (5 at 2.74 to 2.80 and 1 at 3.24 Å)"}, "lowest_mixture_of_other_formulas": [{"formula": "Ta4W4Mo", "space_group": "P-3m1", "share_of_atoms": 0.656, "formation_energy_eV_per_atom": -0.137, "structure_is_from": "our own calculations"}, {"formula": "Ta3W2Mo3", "space_group": "Immm", "share_of_atoms": 0.25, "formation_energy_eV_per_atom": -0.181, "structure_is_by_analogy": true}, {"formula": "TaW2", "space_group": "I4/mmm", "share_of_atoms": 0.094, "formation_energy_eV_per_atom": -0.119, "structure_is_from": "OQMD"}], "energy_above_that_mixture_meV_per_atom": 28}, "structure": {"cell": {"a": 9.671, "b": 4.529, "c": 9.641, "beta": 109.37}, "sites": [["Ta", "2a", 0, 0, 0], ["Ta", "4i", 0.1628, 0, 0.5025], ["Ta", "4i", 0.2547, 0, 0.2507], ["W", "2d", 0, 0.5, 0.5], ["W", "4i", 0.3303, 0, 0.9948], ["W", "4i", 0.4206, 0, 0.7522], ["Mo", "4i", 0.0821, 0, 0.7539]], "relaxed_in": "r²SCAN", "before_relaxation": {"source": "a calculated one from the Alexandria database", "space_group": "C2/m", "cell": {"a": 9.692, "b": 4.553, "c": 9.675, "beta": 109.05}, "sites": [["Ta", "2a", 0, 0, 0], ["Ta", "4i", 0.1634, 0, 0.5022], ["Ta", "4i", 0.2538, 0, 0.25], ["W", "2d", 0, 0.5, 0.5], ["W", "4i", 0.3308, 0, 0.9957], ["W", "4i", 0.42, 0, 0.7521], ["Mo", "4i", 0.0822, 0, 0.7534]]}}, "notes_on_the_results": {"notes": ["The relaxed crystal is itself among the listed phases, one from Alexandria.", "No lower state came from starting with parallel or opposed spins."]}, "run_times": {"relaxation_and_ground_state": ["The learned potential PET-MAD, first guess at the structure, which DFT may not use (12 atoms): 10 s on 4 vCPUs (AMD EPYC).", "r²SCAN single point, 12 runs (12 atoms): from 10 s (50 k-points, spin-polarised) to 62 s (192 k-points, spin-polarised, light settings) on 4 vCPUs, summing to 6.4 min.", "r²SCAN relaxation, 2 runs (12 atoms): 24 s (192 k-points, 6 steps) and 53 s (540 k-points, 5 steps) on 4 vCPUs.", "r²SCAN single point with band energies (12 atoms, 240 k-points, bands at 314 k-points): 1.9 min on 4 vCPUs (Intel Xeon Platinum 8488C).", "r²SCAN single point with density of states (12 atoms, 108 k-points, 864-point k-mesh for the density of states): 25 s on 4 vCPUs (Intel Xeon 6975P-C).", "r²SCAN+SOC single point with density of states (12 atoms, 108 k-points, 864-point k-mesh for the density of states): 60 s on 16 vCPUs (AMD EPYC).", "Together these used 57 vCPU-minutes."]}}